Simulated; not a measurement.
{"formula": "C17H14ClNO2", "space_group": "P-1", "property": "Bader charges", "method": {"name": "r²SCAN+rVV10, with Bader's analysis of the density", "program": "our DFT code", "known_error": "In our tests on over 100 crystals, our DFT code's and VASP's mean charges of an element differed by 0.01 e in the median, and by about 0.3 e at most, in perchlorates, where our DFT code's match a calculation with all the electrons."}, "notes": ["Sites are numbered by element in the order of the structure's list, and are given only where an element's atoms differ by 0.05 e or more.", "A Bader charge is not an oxidation state: in a salt it's usually smaller, and in an alloy it also counts how the atoms share the space.", "Our own script averages the atoms' charges, and gives any maximum of the density on a bond between two like atoms of a non-metal or metalloid to those atoms.", "The remaining notes are on the crystal's structure and ground state.", "In a crystal of molecules, the gap in r²SCAN+rVV10 was typically 35 to 45% narrower than by G₀W₀ in our tests."], "structure": {"cell": {"a": 5.795, "b": 6.916, "c": 17.184, "alpha": 93.9, "beta": 98.11, "gamma": 95.2}, "sites": [["C", "2i", 0.0095, 0.222, 0.2892], ["C", "2i", 0.0728, 0.7704, 0.7904], ["C", "2i", 0.0798, 0.3006, 0.1605], ["C", "2i", 0.076, 0.2842, 0.7215], ["C", "2i", 0.1007, 0.2471, 0.5744], ["C", "2i", 0.1511, 0.7327, 0.453], ["C", "2i", 0.1795, 0.2358, 0.6572], ["C", "2i", 0.2322, 0.2443, 0.7891], ["C", "2i", 0.2294, 0.257, 0.8707], ["C", "2i", 0.242, 0.2853, 0.3196], ["C", "2i", 0.31, 0.3708, 0.1896], ["C", "2i", 0.3429, 0.2651, 0.4034], ["C", "2i", 0.3891, 0.3629, 0.2693], ["C", "2i", 0.3885, 0.8916, 0.1936], ["C", "2i", 0.3959, 0.8789, 0.1128], ["C", "2i", 0.4167, 0.1953, 0.9188], ["C", "2i", 0.424, 0.1715, 0.7596], ["H", "2i", 0.09, 0.6565, 0.2794], ["H", "2i", 0.108, 0.8351, 0.6721], ["H", "2i", 0.0846, 0.3131, 0.8953], ["H", "2i", 0.1677, 0.6108, 0.4898], ["H", "2i", 0.2298, 0.8641, 0.4895], ["H", "2i", 0.2523, 0.8221, 0.8145], ["H", "2i", 0.2504, 0.7134, 0.4043], ["H", "2i", 0.2451, 0.9499, 0.2183], ["H", "2i", 0.2542, 0.9293, 0.0737], ["H", "2i", 0.4253, 0.4294, 0.1505], ["H", "2i", 0.4182, 0.2033, 0.9821], ["H", "2i", 0.4383, 0.1351, 0.4075], ["H", "2i", 0.4655, 0.3926, 0.4267], ["H", "2i", 0.4304, 0.5842, 0.7076], ["O", "2i", 0.1577, 0.2474, 0.4499], ["O", "2i", 0.3939, 0.1679, 0.6792], ["N", "2i", 0.2576, 0.237, 0.5281], ["Cl", "2i", 0.0192, 0.7016, 0.9399]], "relaxed_in": "r²SCAN+rVV10", "starting_structure": "a measured one from the Crystallography Open Database"}, "values": {"mean_charges_e": {"C": 0.11, "H": 0.07, "O": -0.95, "N": -0.64, "Cl": -0.26}, "charges_of_unlike_sites_e": {"C1": -0.03, "C2": 0.01, "C3": 0.03, "C4": 0.0, "C5": 0.69, "C6": -0.01, "C7": 0.41, "C8": -0.01, "C9": -0.02, "C10": -0.03, "C11": 0.0, "C12": 0.48, "C13": -0.04, "C14": 0.0, "C15": -0.04, "C16": -0.03, "C17": 0.42, "H1": 0.1, "H2": 0.07, "H3": 0.07, "H4": 0.06, "H5": 0.07, "H6": 0.09, "H7": 0.05, "H8": 0.09, "H9": 0.06, "H10": 0.09, "H11": 0.06, "H12": 0.06, "H13": 0.05, "H14": 0.06, "O1": -0.75, "O2": -1.15}, "mean_basin_volumes_Å3": {"C": 10.1, "H": 6.3, "O": 13.6, "N": 14.6, "Cl": 31.5}}, "ground_state": {"method": "r²SCAN+rVV10", "program": "our DFT code", "energy_above_hull_meV_per_atom": 291, "magnetic_order": "none"}, "run_times": {"this_property": ["Our DFT code, r²SCAN+rVV10 single point with Bader charges (70 atoms, 70 k-points): 34 s on 16 vCPUs (AMD EPYC)."]}}